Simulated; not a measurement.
{"formula": "Zn2Te3O8", "space_group": "C2/c", "property": "point defect", "of": {"defect": "O vacancy", "site": ["O", "8f", 0.0815, 0.0908, 0.3545]}, "method": {"name": "r²SCAN supercell at one k-point, searched from several starting structures in PBEsol, corrected for its size, and set against HSE06's band edges", "program": "VASP 6.6.1, with our DFT code for the band edges and the permittivity, and pydefect 0.10.1 for the correction", "known_error": "Seven anion vacancies' levels were 0.6 eV from measured ones on average; formation energies were 0.5 eV off for Schottky and Frenkel pairs, nearly all in halides, and a like calculation of neutral oxygen vacancies was 0.8 eV off."}, "notes": ["The remaining notes are on the crystal's structure and ground state.", "The gap in r²SCAN is typically 20 to 30% too narrow, by our tests."], "caution": "Some of these results are doubtful; see the notes after them.", "values": {"host_band_gap_eV": 4.75, "stable_charges": [2, 0], "further_charges_may_be_stable": true, "transition_levels": [{"charges": "+2/0", "above_valence_band_eV": 2.18, "below_conduction_band_eV": 2.57}], "formation_energy_with_fermi_level_at_valence_band_top_eV": {"+2": -3.03, "+1": -0.64, "0": 1.33}, "formation_energy_with_fermi_level_in_mid_gap_eV": 1.33, "growth_for_these_energies": {"favours_the_defect": "most", "chemical_potentials_from_elements_at_0_K_eV": {"O": -1.68}, "in_equilibrium_with": ["elemental Te", "solid ZnTeO₃ from the Materials Project"]}, "opposite_growth": {"chemical_potentials_from_elements_at_0_K_eV": {"O": -1.1}, "in_equilibrium_with": ["O₂ gas at 1000 K and 1 bar"], "adds_to_formation_energy_eV": 0.58}, "capture_of_a_carrier": {"charge_before": 1, "captures": "hole", "zero_phonon_line_eV": 2.39, "relaxation_energy_eV": 2.09, "mean_phonon_energy_meV": 24, "huang_rhys_factor": 87.5, "classical_barrier_to_nonradiative_capture_eV": 0.01, "emission_peak_if_radiative_eV": null, "emission_width_at_300_K_eV": null}}, "structure": {"cell": {"a": 12.696, "b": 5.192, "c": 11.833, "beta": 99.71}, "sites": [["Zn", "8f", 0.2275, 0.2197, 0.3427], ["Te", "4e", 0, 0.8664, 0.25], ["Te", "8f", 0.1368, 0.2035, 0.0534], ["O", "8f", 0.0815, 0.0908, 0.3545], ["O", "8f", 0.1133, 0.1037, 0.6411], ["O", "8f", 0.1971, 0.388, 0.1863], ["O", "8f", 0.2355, 0.5179, 0.4624]], "relaxed_in": "r²SCAN", "starting_structure": "a measured one from the Crystallography Open Database"}, "ground_state": {"method": "r²SCAN", "program": "our DFT code", "energy_above_hull_meV_per_atom": 0, "magnetic_order": "none"}, "notes_on_the_results": {"notes": ["Charges from +2 to −4 were calculated, in a supercell of 78 atoms whose images lie 10.0 Å apart. There, at one mean-value k-point, away from Γ, VASP relaxed 23 defect structures with PBEsol, and then, with r²SCAN, the best at each charge that the defect held. A relaxation stops, often at its first step in the second functional, once it is predicted to gain under 4 meV more in the first or 8 meV in the second, and that gain is counted. One that runs out of steps may have up to 50 meV left. The size correction (after Kumagai and Oba) uses a static permittivity of 10 to 29 by axis. Of three sites it is on the one that is lowest at a charge of +2, by 0.09 and 0.17 eV in PBEsol. Its other charges were started only there, and on another site its levels may differ. Of the four sites that O has, only three were calculated.", "Aligned by the mean electrostatic potential, HSE06's valence-band top lies 0.59 eV below r²SCAN's, and its conduction-band bottom 0.30 eV above r²SCAN's, whose gap is 3.87 eV with the supercell's settings. These values leave out spin–orbit coupling, which narrows the ground state's gap by 0.03 eV. Unless it is said below, a deep level stays put while those edges move, so its depth changes by that edge's shift.", "The level (+2/0) takes more than one electron at once (negative U), and there the charge +1 lies 0.21 eV higher.", "At a charge of +2, one O atom nearby moves 1.1 Å, to lie between two empty sites, and then has 2 Te at 1.88 to 2.12 Å, while one other O atom moves 0.8 Å towards the site. At a charge of 0, its nearest Te (at first 1.88 Å away) moves about 0.1 Å inwards, and its nearest Zn (at first 2.00 Å away) moves about 0.15 Å outwards. At a charge of −4, one Te atom nearby moves 1.6 Å, into the empty site, and then has 1 Zn at 2.50 Å, 2 Te at 2.92 to 3.06 Å and 1 O at 2.97 Å.", "At a charge of −2 it or the atoms near it can rearrange, but the best such structure that was found misses being stable by 0.26 eV where it comes nearest: its nearest Te (at first 1.88 Å away) moves about 0.55 Å inwards, and its nearest Zn (at first 2.00 Å away) moves by under 0.05 Å on average.", "At a charge of +1 the defect can capture a hole from the valence-band top, which frees 2.39 eV. The atoms then move, by 10.4 amu^½ Å in mass-weighted distance, and give 2.09 eV to phonons, so the emission peaks at 0.30 eV. Of that relaxation, 0.35 eV is the correction for the cell's size, mostly for the ions' polarisation beyond it. The motion and its forces are only those within the cell. By the forces that set off that motion, the phonons' mean energy is 24 meV, and so the Huang–Rhys factor is 87. That makes the band 0.53 eV wide at half its height in the cold, and 0.80 eV at 300 K. The two states' parabolas cross 0.01 eV up, which is the classical barrier to capture without light. Any error in HSE06's gap passes into these energies. This capture is at the level (+2/+1), 2.39 eV above the valence-band top and 2.36 eV below the conduction-band bottom. That isn't among the levels above, since the state at a charge of +1 misses being stable by 0.21 eV where it comes nearest. In that state, with one unpaired electron and 74% of the atoms' spin on one Te and one O, its nearest Te (at first 1.88 Å away) moves about 0.1 Å outwards, and its nearest Zn (at first 2.00 Å away) moves about 0.3 Å outwards. Stiff modes rule the phonons' mean energy, so the Huang–Rhys factor is a lower bound. By these energies so much of what the capture frees goes to phonons that it would hardly give light, so its peak and width are only for information. The hole is taken from its band's edge, though by this method it first traps itself in this crystal, by 0.67 eV, which would lower the zero-phonon line by as much. In our tests in GaN, this method's emission peaks were 0.15 to 0.9 eV too low.", "At a charge of −4 the defect has more electrons than its kind usually holds. The extra electrons may be trapped on the host's atoms beside it, and no run shows whether they would be lower if trapped far away.", "A charge more negative than −2 would be unusual for this defect, and isn't counted. Whether a charge more negative than 0 is stable isn't known, since that turns on an energy that this method can't give.", "These numbers aren't settled, and are only for information. With the Fermi level at the valence-band top, the formation energy came out at 5.28 eV at a charge of −1, 8.49 eV at −2, 12.07 eV at −3 and 15.13 eV at −4. Counted from the valence-band top, the runs put the level (0/−4) at 3.45 eV.", "O₂ is taken as no richer than at 1000 K and 1 bar, and all else is at 0 K. With the Fermi level less than 1.51 eV above the valence-band top its energy is below zero, so it would form until it had pushed the Fermi level back.", "At a charge of −4 it has in effect become Te on O's site beside a vacancy of Te. No barrier to that change was calculated, so a plain vacancy may persist, with other levels. Only the nearest neighbours are listed, so longer bonds may be left out. HSE06 often makes so wide a gap too narrow, by a few tenths of an eV or, in the widest, by over 2 eV, so levels may lie further from one edge or both than is given, and one just inside the true gap may be missed. The edges' error also passes into the formation energies of charged states, and of those with a shallow or localised carrier."]}, "run_times": {"this_property": ["Our DFT code, r²SCAN single point (26 atoms, 24 k-points): 10 s on 4 vCPUs (AMD EPYC 9R45).", "Our DFT code, HSE06 single point with band energies (26 atoms, 16 k-points, bands at 4 k-points): 2.2 min on 16 vCPUs (AMD EPYC).", "Our DFT code, r²SCAN single point with band energies (26 atoms, 60 k-points, bands at 4 k-points): 21 s on 4 vCPUs (Intel Xeon 6975P-C).", "Our DFT code, r²SCAN DFPT Γ-point phonons, permittivity and Born charges with their ground state (26 atoms, 24 k-points, further k-points of its own for the field's response): 78 s on 16 vCPUs (Intel Xeon).", "pydefect, finite-size charge corrections, 27 runs: 2 to 3 s each on 4 vCPUs (AMD EPYC), summing to 60 s.", "Its runs, timed or not, include those on the perfect crystal, and any on an element, but not those behind its hull of competing phases."]}}